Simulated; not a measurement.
{"formula": "CaGeBr4", "space_group": "C2", "property": "refractive index and optical absorption", "method": {"name": "r²SCAN+rVV10 by independent particles, moved to HSE06's gap, without excitons, local fields, phonons or spin–orbit coupling", "program": "dft", "known_error": "In our tests on 54 crystals with direct gaps over 1.2 eV, it missed the refractive index measured below the gap by 3% on average, while Abbe numbers were about a quarter too high, and absorption near the edge was often only half the measured."}, "notes": ["Local fields would lower the index and the absorption most for light polarised perpendicular to its layers. In our tests on four layered semiconductors, that index less the one within the layers was 0.2 to 0.6 too high, so a large birefringence may be half the real one, and a small one many times too small or of the wrong sign.", "The onsets share the error of HSE06's gap. In our tests on 31 oxides and halides of Zn, Cd, Ga, In, Ge, Sn or Sb, HSE06's gap was nearly always narrower than the measured one, by 0.55 eV on average.", "Coordinates of k are in the reciprocal axes of the conventional cell.", "The remaining notes are on the crystal's structure and ground state.", "The gap of a halide in r²SCAN+rVV10 is typically 25 to 35% too narrow, by our tests."], "values": {"refractive_index_at_long_wavelengths": 2.06, "electronic_permittivity": 4.26, "refractive_index_at_589_nm": 2.15, "refractive_index_at_589_nm_by_polarisation": {"nearly perpendicular to the bc plane": 2.1, "along b": 2.16, "at 7° from c": 2.19}, "birefringence_at_long_wavelengths": 0.07, "birefringence_at_589_nm": 0.082, "abbe_number": 17, "onset_of_direct_absorption_at_1_per_μm_eV": 3.91, "onset_above_band_gap_eV": 0.32, "onset_of_direct_absorption_at_10_per_μm_eV": 4.31, "direct_absorption_at_589_nm_per_μm": 0, "efficiency_of_an_ideal_solar_cell_0.5_μm_thick_by_direct_absorption_percent": 0.1}, "structure": {"cell": {"a": 14.352, "b": 4.17, "c": 7.132, "beta": 119.47}, "sites": [["Ca", "2a", 0, 0, 0], ["Ge", "2b", 0, 0.5376, 0.5], ["Br", "4c", 0.1253, 0.5026, 0.9524], ["Br", "4c", 0.1269, 0.9619, 0.4656]], "relaxed_in": "r²SCAN+rVV10", "starting_structure": "a calculated one from the Open Quantum Materials Database"}, "ground_state": {"method": "r²SCAN+rVV10", "program": "dft", "energy_above_hull_meV_per_atom": 7, "magnetic_order": "none"}, "notes_on_the_results": {"notes": ["Every transition is moved up by 0.55 eV, which makes the least direct gap 3.85 eV, as in HSE06. The band gap in HSE06 is 3.59 eV, and without phonons nothing is absorbed between the two.", "The transition across r²SCAN+rVV10's least direct gap, at the zone-boundary point k = (1, 0, −0.5), is allowed: its Kane energy 2|p|²/m is 1.43 eV, as a mean over polarisations.", "Some polarisation reaches 1 per μm at 3.86 eV, and at 4.20 eV all of them do, a spread of 0.34 eV. The first polarisation lies at 26° from c and the last along b, 90° apart.", "Up to 11 eV, the mean ε₂, smoothed by 0.1 eV, has peaks of 7.4 at 5.0 eV, 7.5 at 6.2 eV, 4.5 at 7.3 eV and 3.6 at 8.8 eV."]}, "run_times": {"this_property": ["HSE06 single point with band energies (6 atoms, 36 k-points, bands at 4 k-points): 12 s on 16 vCPUs (Intel Xeon).", "r²SCAN+rVV10 single point with independent-particle optics (6 atoms, 96 k-points, 48-point k-mesh for the optics, 64 bands, k·p interpolation between the k-points): 57 s on 4 vCPUs (Intel Xeon).", "r²SCAN+rVV10 single point with independent-particle optics (6 atoms, 96 k-points, 1 k-point for the optics, 20 empty bands): 45 s on 4 vCPUs (Intel Xeon).", "Together these used 10 vCPU-minutes."]}}